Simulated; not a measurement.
{"formula": "CuZnAuO4", "space_group": "Imma", "property": "effective masses", "method": {"name": "r²SCAN without spin–orbit coupling or phonons, as the bare bands' conductivity masses, averaged over each edge's carriers at 300 K", "program": "The DFT code and BoltzTraP2 26.3.1"}, "notes": ["A carrier's mass is the harmonic mean over directions.", "The distance to the next band is the least at one k-point, among the states within 0.1 eV of the edge.", "Spin–orbit coupling on its heavy atoms can change the masses markedly.", "Values are capped at 50 mₑ. A heavier mass is only rough, and the interpolation's noise can make it far too light.", "Coordinates of k are in the reciprocal axes of the conventional cell.", "The remaining notes are on the crystal's structure and ground state.", "r²SCAN binds monovalent Cu in oxides too weakly against divalent Cu and the metal, by about 0.1 eV for each Cu atom in our test against measurement. So it makes Cu₂O unstable against CuO and Cu, though the real one is stable.", "r²SCAN puts Cu's and Ag's filled d levels too high, so such a compound's gap is typically 0.8 to 1.5 eV too narrow, and can close."], "caution": "Some of these results are doubtful; see the notes after them.", "structure": {"cell": {"a": 5.442, "b": 5.789, "c": 11.471}, "sites": [["Cu", "4c", 0.25, 0.25, 0.25], ["Zn", "4e", 0, 0.25, 0.6464], ["Au", "4a", 0, 0, 0], ["O", "8h", 0, 0.0388, 0.264], ["O", "8i", 0.2422, 0.25, 0.9707]], "relaxed_in": "r²SCAN", "starting_structure": "a calculated one from the Alexandria database"}, "values": {"electron_mass_mₑ": 1.3, "electron_masses_by_direction_mₑ": {"along b": 0.85, "along a": 0.88, "along c": "over 50"}, "electron_density_of_states_mass_mₑ": 5.3, "effective_density_of_conduction_states_at_300_K_per_cm3": 3.1e+20, "conduction_bottom_at": "near k = (0.39, 0.5, 0.5)", "distance_to_the_next_conduction_band_eV": 0.0, "hole_mass_mₑ": 3.3, "hole_masses_by_direction_mₑ": {"along b": 1.2, "along a": 12, "along c": "over 50"}, "hole_density_of_states_mass_mₑ": 7.8, "effective_density_of_valence_states_at_300_K_per_cm3": 5.4e+20, "valence_top_at": "zone-boundary point k = (0.5, 0, 0.5)", "distance_to_the_next_valence_band_eV": 0.09}, "ground_state": {"method": "r²SCAN", "program": "dft", "energy_above_hull_meV_per_atom": 98, "magnetic_order": "none"}, "notes_on_the_results": {"notes": ["Electrons, whose edge lies at a point near k = (0.39, 0.5, 0.5): 0.85 mₑ along b, 0.88 along a and 240 along c, with a harmonic mean of 1.30. Their density-of-states mass, with all bands and valleys, is 5.30 mₑ. At the edge's own wavevector, the next band lies 0.36 eV higher. Among the states within 0.1 eV of the edge, that vertical distance falls to zero.", "Holes, whose edge lies at the zone-boundary point k = (0.5, 0, 0.5): 1.24 mₑ along b, 11.5 along a and 54 along c, with a harmonic mean of 3.29. Their density-of-states mass, with all bands and valleys, is 7.77 mₑ. At the edge's own wavevector, the next band lies 0.20 eV lower. Among the states within 0.1 eV of the edge, that vertical distance falls to about 0.09 eV.", "The gap of these bands, 0.27 eV, is well under HSE06's with spin–orbit coupling, 1.34, but HSE06 can overstate the gaps of such compounds, so either may be the nearer."], "on_the_method": {"known_error": "We have no test on bands as narrow as its holes', whose masses depend strongly on the functional, and whose real carriers often hop as small polarons."}}, "run_times": {"this_property": ["r²SCAN single point with band energies (14 atoms, 128 k-points, bands at 65 k-points): 21 s on 4 vCPUs (AMD EPYC).", "r²SCAN single point with band energies, 5 runs (14 atoms, 128 k-points): from 14 s (bands at 257 k-points) to 19 s (bands at 320 k-points) on 16 vCPUs (AMD EPYC), summing to 81 s.", "BoltzTraP2, band interpolation and Boltzmann transport (14 atoms, 6 bands, 838 irreducible k-points): 28 s on 4 vCPUs (AMD EPYC).", "Together these used 25 vCPU-minutes."]}}